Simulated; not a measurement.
{"title": "The residual resistivity of TiSi2 (C54) with Ag on sites of Ti, 6.2 for each 100 of all its sites, which is 19% of its Ti sites", "composition, at.%": {"Ti": 27.1, "Si": 66.7, "Ag": 6.2}, "the perfect crystal": "TiSi2 (C54), Fddd (70)", "series": ["The residual resistivity of TiSi2 (C54) with Ag on sites of Ti", "The residual resistivity of TiSi2 (C54) with defects, about 6 for each 100 of all the crystal's sites", "The residual resistivity of silicides with Ag on sites of the other element, about 6 for each 100 of all the crystal's sites"], "method": "The Kubo–Greenwood formula, summed by our own script on the levels and velocities of plane-wave PAW DFT in VASP 6.6.1, in r²SCAN, PBEsol and LDA, all on structures that PBEsol relaxed at 400 eV on 2×2×2 k-points. Each method has one self-consistent run on each cell, on 8 other inequivalent k-points, at 400 eV, with a Gaussian smearing of 0.1 eV and the PBE PAW datasets Si, Ti_pv and Ag. The runs have no spin, and no moments were tried. A periodic cell conducts perfectly by itself, so each one's conductivity, as a mean over directions, was summed with an added scattering rate η of 0.1 to 0.5 eV (a Lorentzian's half width), and fitted to 1/(ρ + aη) + cη. The result is the cells' mean ρ, and the extrapolation is our own. The atoms are at rest, so it leaves out phonons, as well as grain boundaries, surfaces, spin–orbit coupling and localisation beyond the cell.", "structures found by": "Three supercells of different shapes each had 70 Ti and 140 Si sites. In each, 13 random Ti atoms were replaced by Ag. Each cell was shaken and relaxed on the learned potential PET-MAD, and PBEsol then relaxed its atoms and its cell. The disorder is frozen in, and wasn't annealed. We didn't calculate whether the crystal would hold so much, or would hold it in this form, so a real film may instead have other defects, clusters or a second phase.", "our tests": "We compared about 680 of our results with about 3 defects for each 100 sites, in PBEsol, with the dilute limit by another method and program, which they needn't match exactly. In hosts with ample carriers, about 530 defects with no spin gave a median of 0.99 times that limit, with four fifths between 0.78 and 1.22 times, and all between 0.3 and 2.5. Another 70 weak scatterers, whose limit is under 5 µΩ·cm, gave 0.8 to 2.3 times, and 34 that were run with spin 0.2 to 1.9. In semimetals and other hosts with few carriers, 46 gave 0.1 to 3.3 times. That leaves out the cases that we call unresolved and ten whose guests lay in another place, and no larger amount was compared. The functionals share these errors, so their spread is no bound on them.", "lab check": "This method narrowly passed its lab check on crystals. r²SCAN (or PBEsol, for three with moments) was off by a factor of 1.32 on average, where our limit for passing is 1.35, against the measured residual resistivities of 21 crystals with 2 to 26% of vacancies or solutes. It gave 0.6 to 1.3 times the measured value, but 3.5 times for one nitride whose perfect crystal is unstable. It put in the right order all ten pairs that differ only in amount, and whose measured values differ by over 20%. None had interstitials or exchanged atoms, and none was of NiAl, TiN, Ru, Mo, Rh or Ir.", "results": {"r²SCAN": {"the residual resistivity, in µΩ·cm": 176, "the same from each cell alone, µΩ·cm": [180, 173, 176], "the same from η of 0.2 to 0.6 eV, µΩ·cm": 178, "the same for the perfect crystal, which should give zero, µΩ·cm": 1.1, "states at the Fermi level, per eV and atom": 0.33, "the perfect crystal's states there": 0.36}, "PBEsol": {"the residual resistivity, in µΩ·cm": 178, "the same from each cell alone, µΩ·cm": [182, 175, 178], "the same from η of 0.2 to 0.6 eV, µΩ·cm": 180, "the same for the perfect crystal, which should give zero, µΩ·cm": 1.4, "states at the Fermi level, per eV and atom": 0.36, "the perfect crystal's states there": 0.39}, "LDA": {"the residual resistivity, in µΩ·cm": 180, "the same from each cell alone, µΩ·cm": [184, 176, 179], "the same from η of 0.2 to 0.6 eV, µΩ·cm": 181, "the same for the perfect crystal, which should give zero, µΩ·cm": 1.4, "states at the Fermi level, per eV and atom": 0.37, "the perfect crystal's states there": 0.4}}, "the methods' range, as % of their mean": 2, "the resistivity over the number of defects for each 100 of all the sites, µΩ·cm": {"r²SCAN": 28, "PBEsol": 29, "LDA": 29}, "each element's rough share of the states at the Fermi level within the atoms' spheres, in r²SCAN, %": {"Ti": 71, "Si": 23, "Ag": 6}, "the relaxed cells, in PBEsol": {"density, g/cm³": 4.53, "the perfect crystal's density, g/cm³": 4.18, "swelling over the perfect crystal with as many sites, % by volume (unsure by 0.5 points or more)": 2.2, "the largest principal strain of any cell against the perfect crystal, at equal volumes, % (unsure by up to 2 points)": 1.1, "rms move of the atoms from their sites, Å": 0.11, "shortest and typical distance from an atom of the first element to the nearest of the second, Å": {"Ag–Ag": [3.0, 4.27], "Ag–Ti": [3.02, 3.12], "Ag–Si": [2.5, 2.58], "Ti–Ti": [3.12, 3.19], "Ti–Si": [2.45, 2.52], "Si–Si": [2.4, 2.49]}}, "the first cell": {"vectors, Å": [[-4.736, -12.362, 4.326], [4.748, 4.111, 12.963], [-11.846, 8.238, 4.308]], "atoms, Å": [["Si", -15.39, -3.38, 10.81], ["Si", -3.59, -9.04, 6.43], ["Si", -14.21, -2.95, 12.98], ["Si", -2.23, -5.49, 8.58], ["Si", -3.52, -3.4, 6.41], ["Si", -3.57, -0.9, 6.5], ["Si", -2.3, -2.74, 8.64], ["Si", -2.42, 2.75, 8.6], ["Si", -1.13, 0.66, 6.5], ["Si", -1.18, 3.45, 6.53], ["Si", 0.01, 1.19, 8.64], ["Si", -4.82, -5.38, 13.02], ["Si", -3.58, -7.58, 10.82], ["Si", -3.51, -4.96, 10.81], ["Si", -2.43, -6.69, 12.98], ["Si", -2.36, -1.15, 12.97], ["Si", -1.15, -3.37, 10.72], ["Si", -1.17, -0.73, 10.8], ["Si", 0.02, -2.6, 12.94], ["Si", -0.03, 2.82, 12.92], ["Si", 1.21, 0.73, 10.76], ["Si", 1.26, 3.31, 10.9], ["Si", 2.39, 1.34, 12.9], ["Si", -2.37, -5.46, 17.31], ["Si", -1.22, -7.48, 15.21], ["Si", -1.18, -4.89, 15.2], ["Si", -4.73, -11.03, 4.33], ["Si", -4.75, -5.45, 4.28], ["Si", 1.19, -3.45, 15.16], ["Si", 1.18, -0.9, 15.09], ["Si", -2.47, -6.85, 4.29], ["Si", -2.36, -1.28, 4.39], ["Si", -12.95, 4.79, 6.48], ["Si", -1.09, -0.65, 2.15], ["Si", -11.86, 5.5, 8.62], ["Si", -4.89, -9.66, 8.7], ["Si", -6.03, 0.66, 6.38], ["Si", -6.01, 3.45, 6.49], ["Si", -4.59, 1.43, 8.7], ["Si", -9.48, -5.45, 12.97], ["Si", -3.54, 4.99, 6.44], ["Si", -8.25, -4.86, 10.89], ["Si", -2.44, 5.54, 8.61], ["Si", -7.11, -1.33, 12.99], ["Si", -5.94, -3.36, 10.86], ["Si", -5.9, -0.74, 10.89], ["Si", -4.81, -2.7, 12.96], ["Si", -4.74, 2.82, 12.89], ["Si", -3.54, 0.74, 10.82], ["Si", -3.5, 3.37, 10.78], ["Si", -2.33, 1.36, 12.89], ["Si", -2.38, 6.89, 12.96], ["Si", -1.23, 4.88, 10.88], ["Si", -5.93, -4.88, 15.16], ["Si", 0.01, 5.42, 12.98], ["Si", -4.71, -1.32, 17.27], ["Si", -3.58, -3.39, 15.22], ["Si", -3.54, -0.9, 15.1], ["Si", -2.35, -2.8, 17.3], ["Si", -7.07, -1.31, 4.37], ["Si", -1.17, 0.51, 15.11], ["Si", -1.17, 3.6, 15.13], ["Si", -4.78, -2.83, 4.38], ["Si", -4.77, 2.8, 4.23], ["Si", -3.57, 0.89, 2.16], ["Si", -8.29, -8.95, 6.48], ["Si", -2.35, 1.26, 4.25], ["Si", -7.1, -5.63, 8.65], ["Si", -5.94, -7.52, 6.48], ["Si", -5.94, -4.89, 6.4], ["Si", -4.82, -6.99, 8.6], ["Si", -4.68, -1.19, 8.64], ["Si", -8.29, 4.87, 6.44], ["Si", -13.03, -4.84, 10.8], ["Si", -7.09, 5.47, 8.55], ["Si", -11.74, -1.43, 12.96], ["Si", -10.68, -3.34, 10.88], ["Si", -10.65, -0.74, 10.86], ["Si", -9.45, -2.79, 13.01], ["Si", -9.46, 2.77, 12.91], ["Si", -8.31, 0.74, 10.89], ["Si", -8.31, 3.25, 10.76], ["Si", -7.09, 1.33, 12.99], ["Si", -7.09, 6.89, 13.0], ["Si", -5.81, 4.73, 10.81], ["Si", -5.83, 7.59, 10.78], ["Si", -4.73, 5.42, 12.97], ["Si", -9.35, -1.43, 17.28], ["Si", -8.28, -3.39, 15.15], ["Si", -8.28, -0.75, 15.13], ["Si", -7.07, -2.83, 17.3], ["Si", -6.95, 2.67, 17.23], ["Si", -6.01, 0.62, 15.1], ["Si", -6.02, 3.49, 15.1], ["Si", -4.74, 1.26, 17.33], ["Si", -9.46, 2.79, 4.31], ["Si", -3.55, 4.98, 15.11], ["Si", -3.55, 7.51, 15.11], ["Si", -7.11, 1.31, 4.26], ["Si", -11.94, -5.53, 8.66], ["Si", -10.65, -7.5, 6.49], ["Si", -10.68, -4.92, 6.43], ["Si", -9.47, -7.06, 8.65], ["Si", -9.49, -1.45, 8.67], ["Si", -8.25, -3.36, 6.43], ["Si", -8.32, -0.77, 6.41], ["Si", -7.08, -2.66, 8.68], ["Si", -7.11, 2.96, 8.65], ["Si", -13.02, 0.72, 10.76], ["Si", -1.18, -4.91, 6.42], ["Si", -11.71, 1.38, 12.98], ["Si", 0.02, -1.39, 8.64], ["Si", -10.75, 4.73, 10.73], ["Si", 1.12, -0.67, 6.5], ["Si", -9.5, 5.35, 12.98], ["Si", 2.36, 2.55, 8.66], ["Si", -8.3, 9.13, 10.81], ["Si", -13.04, -0.69, 15.13], ["Si", -7.11, 9.37, 12.94], ["Si", 0.02, -5.58, 12.95], ["Si", -10.63, 0.74, 15.11], ["Si", -10.68, 3.33, 15.01], ["Si", -9.35, 1.33, 17.32], ["Si", -9.47, 7.08, 17.28], ["Si", -8.23, 4.94, 15.03], ["Si", -8.28, 7.49, 15.13], ["Si", -7.0, 5.53, 17.28], ["Si", -7.11, 11.03, 17.28], ["Si", -5.91, 8.97, 15.11], ["Si", -10.59, -0.83, 19.53], ["Si", -9.49, 5.45, 4.31], ["Si", -14.31, -1.39, 8.65], ["Si", -8.27, 0.71, 19.45], ["Si", -13.06, -0.72, 6.43], ["Si", -11.94, -2.8, 8.62], ["Si", -11.84, 2.91, 8.61], ["Si", -10.62, 0.75, 6.38], ["Si", -10.65, 3.38, 6.46], ["Si", -9.48, 1.52, 8.61], ["Si", -9.47, 6.9, 8.58], ["Ti", -1.2, -6.21, 10.83], ["Ti", -1.16, 2.04, 10.77], ["Ti", -2.36, -0.01, 8.65], ["Ti", -3.54, -6.21, 15.15], ["Ti", -1.18, -2.13, 15.1], ["Ti", 0.01, 0.04, 12.94], ["Ti", -5.92, -10.3, 6.49], ["Ti", 2.38, 4.15, 12.99], ["Ti", -3.54, -6.2, 6.48], ["Ti", -4.73, -8.24, 4.33], ["Ti", -1.19, -2.1, 6.47], ["Ti", -2.38, -4.16, 4.28], ["Ti", 1.18, 2.08, 6.49], ["Ti", -0.01, -0.02, 4.34], ["Ti", -3.55, 6.15, 10.8], ["Ti", -4.74, 4.16, 8.61], ["Ti", -5.91, -2.09, 15.14], ["Ti", -7.08, -4.08, 12.99], ["Ti", -4.72, 0.0, 12.98], ["Ti", -1.18, 6.22, 15.09], ["Ti", -2.35, 4.1, 12.99], ["Ti", -8.28, -6.17, 6.49], ["Ti", -4.73, -4.14, 17.3], ["Ti", -5.94, -2.1, 6.55], ["Ti", -7.09, -4.12, 4.28], ["Ti", -4.75, -0.05, 4.31], ["Ti", -5.89, -6.13, 10.8], ["Ti", -7.09, -8.26, 8.65], ["Ti", -3.55, -2.02, 10.8], ["Ti", -10.66, -2.05, 15.15], ["Ti", -11.85, -4.11, 12.99], ["Ti", -8.3, 2.04, 15.12], ["Ti", -9.48, -0.03, 12.99], ["Ti", -5.92, 6.17, 15.12], ["Ti", -7.1, 4.06, 12.92], ["Ti", -8.27, -2.07, 19.45], ["Ti", -4.75, 8.21, 12.96], ["Ti", -10.66, -2.02, 6.51], ["Ti", -7.07, -0.01, 17.29], ["Ti", -8.29, 2.07, 6.47], ["Ti", -4.73, 4.11, 17.24], ["Ti", -5.9, 6.22, 6.45], ["Ti", -7.1, 4.09, 4.31], ["Ti", -8.3, -2.06, 10.82], ["Ti", -5.93, 2.05, 10.8], ["Ti", 1.2, -2.07, 10.81], ["Ti", -11.83, 4.1, 12.9], ["Ti", -8.28, 10.3, 15.08], ["Ti", -9.46, 8.17, 12.94], ["Ti", -10.65, 2.08, 19.41], ["Ti", -13.04, 2.05, 6.46], ["Ti", -10.67, 6.17, 6.46], ["Ti", -7.11, 8.26, 17.28], ["Ti", -13.02, -2.08, 10.82], ["Ti", -14.21, -4.1, 8.63], ["Ti", -10.67, 1.99, 10.76], ["Ti", -9.47, 4.15, 8.61], ["Ag", -2.36, -8.32, 8.59], ["Ag", 0.06, 4.12, 8.81], ["Ag", -2.35, -3.97, 12.97], ["Ag", -3.55, -2.05, 2.18], ["Ag", -3.55, 2.04, 15.13], ["Ag", -3.66, 1.96, 6.33], ["Ag", -4.7, -4.13, 8.64], ["Ag", -9.49, -4.2, 8.63], ["Ag", -7.14, 0.11, 8.67], ["Ag", -11.81, -0.11, 17.38], ["Ag", -9.46, 4.17, 17.16], ["Ag", -11.83, 0.05, 8.59], ["Ag", -8.27, 6.15, 10.8]]}, "run_times": ["relaxations with the learned potential PET-MAD, and not DFT, 4 runs (210 atoms): 32 to 107 s each on 4 vCPUs (AMD EPYC, Intel Xeon).", "PBEsol relaxation, in VASP, 5 runs (210 atoms): 601 to 5,282 s each on 32 vCPUs (AMD EPYC, Intel Xeon).", "r²SCAN single point with optical matrix elements, in VASP, 6 runs (210 atoms): 2,737 to 5,801 s each on 32 vCPUs (AMD EPYC).", "PBEsol single point with optical matrix elements, in VASP, 6 runs (210 atoms): 1,251 to 2,320 s each on 32 vCPUs (AMD EPYC, Intel Xeon).", "LDA single point with optical matrix elements, in VASP, 6 runs (210 atoms): 875 to 3,713 s each on 32 vCPUs (AMD EPYC, Intel Xeon)."]}